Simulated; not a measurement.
{"formula": "Sr2ScAlSe5", "space_group": "Cmc2_1", "property": "refractive index and optical absorption", "method": {"name": "r²SCAN+rVV10 by independent particles, moved to HSE06's gap, without excitons, local fields, phonons or spin–orbit coupling", "program": "dft", "known_error": "In our tests on 54 crystals with direct gaps over 1.2 eV, it missed the refractive index measured below the gap by 3% on average, while Abbe numbers were about a quarter too high, and absorption near the edge was often only half the measured."}, "notes": ["The onsets share the error of HSE06's gap. In our tests on 150 semiconductors to which it gave 1 to 4 eV, HSE06 missed the measured gap by 0.3 eV on average, and was up to about 1 eV too narrow in ionic ones.", "The remaining notes are on the crystal's structure and ground state.", "The gap in r²SCAN+rVV10 is typically 20 to 30% too narrow, by our tests."], "caution": "Some of these results are doubtful; see the notes after them.", "values": {"refractive_index_at_long_wavelengths": 2.42, "electronic_permittivity": 5.87, "refractive_index_at_589_nm": 2.58, "refractive_index_at_589_nm_by_polarisation": {"along a": 2.62, "along b": 2.56, "along c": 2.56}, "birefringence_at_long_wavelengths": 0.035, "birefringence_at_589_nm": 0.053, "abbe_number": null, "onset_of_direct_absorption_at_1_per_μm_eV": 2.91, "onset_above_band_gap_eV": 0.51, "onset_of_direct_absorption_at_10_per_μm_eV": 3.53, "direct_absorption_at_589_nm_per_μm": 0, "efficiency_of_an_ideal_solar_cell_0.5_μm_thick_by_direct_absorption_percent": 5.3}, "structure": {"cell": {"a": 4.011, "b": 18.036, "c": 12.73}, "sites": [["Sr", "4a", 0, 0.1182, 0], ["Sr", "4a", 0, 0.1286, 0.362], ["Sc", "4a", 0, 0.2091, 0.6562], ["Al", "4a", 0, 0.4389, 0.2502], ["Se", "4a", 0, 0.0487, 0.6433], ["Se", "4a", 0, 0.2924, 0.0167], ["Se", "4a", 0, 0.311, 0.3075], ["Se", "4a", 0, 0.3525, 0.6781], ["Se", "4a", 0, 0.5011, 0.4104]], "relaxed_in": "r²SCAN+rVV10", "starting_structure": "a calculated one from the Alexandria database"}, "ground_state": {"method": "r²SCAN+rVV10", "program": "dft", "energy_above_hull_meV_per_atom": 7, "magnetic_order": "none"}, "notes_on_the_results": {"notes": ["Every transition is moved up by 0.58 eV, which makes the least direct gap 2.55 eV, as in HSE06. The band gap in HSE06 is 2.41 eV, and without phonons nothing is absorbed between the two.", "The transition across r²SCAN+rVV10's least direct gap, at Γ, is forbidden or nearly so: its Kane energy 2|p|²/m is under 0.01 eV. The first transition at that point whose mean Kane energy is 1 eV or more lies 0.73 eV higher.", "Direct absorption that is under 1 per μm, but can still matter in a thick piece, begins at the least direct gap of 2.55 eV.", "Some polarisation reaches 1 per μm at 2.88 eV, and at 3.21 eV all of them do, a spread of 0.33 eV. By axis, it is first reached at 2.94 eV along a, 3.21 eV along b and 2.88 eV along c.", "Up to 10 eV, the mean ε₂, smoothed by 0.1 eV, has peaks of 5.7 at 4.0 eV and 8.9 at 6.6 eV.", "The mean index rises by 0.1458 from 656 to 486 nm, for an Abbe number of 10.8, which doesn't count, since the crystal absorbs at or near those wavelengths.", "Sunlight (AM1.5G) offers 7.4 mA/cm² above the band gap of 2.41 eV, of which a film 500 nm thick on a mirror, with no reflection at its front, absorbs 2.8 by direct transitions. With only the radiative loss of a perfect absorber with that gap, a film's efficiency would be 5.3%.", "Spin–orbit coupling, which is left out, narrows the least direct gap by 0.12 eV, and may move the onsets by as much."]}, "run_times": {"this_property": ["HSE06 single point with band energies (18 atoms, 20 k-points, bands at 2 k-points): 50 s on 16 vCPUs (AMD EPYC).", "r²SCAN+rVV10 single point with independent-particle optics, 2 runs (18 atoms, 81 k-points): 35 s (1 k-point for the optics, 62 empty bands) and 6.5 min (114 empty bands, k·p interpolation between the k-points) on 16 vCPUs (AMD EPYC).", "Together these used 2.1 vCPU-hours."]}}